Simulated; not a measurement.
{"material": "amorphous Si₉₅Mg₅ oxynitride with 16% N", "nominal_atomic_percent": {"Mg": 1.78, "N": 10.3, "O": 54.06, "Si": 33.86}, "how_its_cells_were_made": "The learned potential PET-MAD-S 1.6 cooled 6 melts of about 98 atoms (starting temperature 3900 to 4400 K) at 85 to 96 K/ps, with its pressure corrected to DFT's, to 45% of their starting temperature, and then to 300 K in a few ps. VASP, in r²SCAN+rVV10 without spin, then relaxed each glass's atoms and volume at 0 K. Springs kept the hot anions from pairing. So fast a quench leaves more disorder than a real glass has, and the composition may really crystallise or unmix.", "cell": "Number 4 of 6. One cell's values scatter about the glass's.", "atoms_in_the_cell": {"Mg": 2, "N": 10, "O": 53, "Si": 33}, "structure": {"method": "A learned potential's quench, last relaxed in r²SCAN+rVV10 by our DFT code.", "cubic_cell_side_angstrom": 11.093, "positions_angstrom": {"Mg": [[5.25, 3.52, 10.68], [6.19, 1.64, 8.52]], "N": [[9.67, 1.92, 5.82], [4.44, 10.01, 0.34], [8.03, 8.06, 3.18], [9.2, 5.25, 9.48], [0.96, 3.19, 6.58], [10.6, 4.14, 4.4], [7.7, 4.86, 0.3], [3.35, 6.82, 5.88], [9.15, 10.67, 3.79], [10.63, 8.68, 2.37]], "O": [[5.11, 4.74, 6.22], [1.67, 0.55, 6.18], [10.05, 0.26, 10.12], [3.57, 3.91, 2.66], [3.82, 7.6, 10.17], [7.31, 7.04, 9.77], [3.99, 9.91, 2.99], [2.15, 8.34, 7.67], [8.96, 2.57, 10.6], [0.45, 2.28, 11.07], [6.98, 9.48, 5.15], [9.86, 6.07, 2.66], [2.5, 5.81, 1.0], [10.76, 7.04, 7.82], [7.48, 1.29, 4.6], [10.97, 9.61, 8.35], [0.78, 10.59, 4.0], [5.9, 2.26, 6.57], [6.02, 9.2, 9.49], [0.33, 9.09, 6.01], [4.29, 7.61, 1.58], [4.93, 1.48, 10.04], [0.03, 8.99, 10.76], [8.35, 3.93, 2.81], [5.43, 3.18, 4.22], [7.4, 8.5, 7.49], [6.59, 5.82, 2.61], [3.44, 2.58, 5.91], [6.56, 10.46, 2.82], [5.98, 3.37, 1.64], [8.68, 9.28, 9.65], [0.15, 10.87, 1.6], [4.85, 5.34, 11.09], [4.85, 8.89, 6.85], [10.68, 2.37, 8.67], [2.81, 9.49, 5.39], [2.1, 8.99, 1.33], [6.54, 11.05, 7.03], [2.89, 3.29, 0.33], [1.52, 2.27, 4.13], [6.85, 3.31, 9.34], [0.66, 4.8, 8.73], [9.03, 7.3, 0.62], [2.17, 2.63, 9.04], [5.99, 6.91, 4.89], [9.82, 4.6, 6.96], [8.28, 5.75, 4.66], [0.97, 3.81, 2.13], [3.79, 10.28, 9.11], [10.17, 1.85, 3.14], [5.1, 0.36, 4.84], [2.52, 0.75, 10.89], [4.65, 1.33, 2.48]], "Si": [[0.52, 8.41, 7.49], [9.32, 4.95, 3.69], [8.39, 6.24, 10.67], [4.84, 2.91, 2.74], [0.55, 9.34, 1.14], [9.41, 7.55, 2.2], [5.1, 11.04, 3.25], [10.62, 10.3, 3.03], [10.36, 5.49, 8.22], [8.19, 3.89, 10.05], [10.3, 1.83, 10.14], [7.4, 8.49, 9.11], [4.87, 3.23, 5.73], [7.22, 6.69, 3.85], [3.96, 0.22, 10.4], [3.29, 8.37, 6.46], [0.27, 2.98, 3.38], [10.4, 3.39, 5.98], [7.18, 4.51, 1.84], [10.2, 9.81, 9.73], [3.69, 9.14, 1.59], [4.78, 6.2, 5.65], [1.88, 2.09, 5.71], [0.9, 3.26, 8.24], [6.37, 9.4, 6.64], [3.9, 6.53, 0.39], [4.49, 9.06, 9.98], [6.37, 0.92, 5.67], [1.37, 10.22, 5.43], [2.42, 4.29, 1.56], [1.99, 2.23, 10.61], [9.17, 1.26, 4.41], [7.72, 9.69, 3.7]]}}, "density": {"method": "The volume that VASP's r²SCAN+rVV10 gave after the learned potential's quench.", "known_error": "It was 4% from the measured density (root mean square) in 45 oxide glasses and dense films.", "g_per_cm3": 2.39}, "thermal_conductivity": {"method": "Calculated by the harmonic theory of Allen and Feldman, in r²SCAN+rVV10 without spin, by our plane-wave PAW DFT code. That relaxed the cell's atoms again at its volume, to 0.003 eV/Å, and found its force constants by perturbation theory, at 500 eV and Γ. They were interpolated to 4×4×4 wavevectors, with the long-ranged forces of the Born charges. A mode's diffusivity sums its couplings to the others by the heat flux, and we gave that sum's delta function a Gaussian's standard deviation of 1.6 meV, which is four spacings of the lower half of the modes. The modes have Bose–Einstein statistics, and the structure is frozen at every temperature. Anharmonicity, the long free paths of sound waves, any electrons' heat and a film's interfaces are left out.", "known_error": "It usually reads low, and it failed its check on films. For about 55 bulk oxide glasses at room temperature, it gave a median 0.8 of the measured value, and 0.65 to 1.1 for eight in ten. About a quarter of those were measured as diffusivities, which we multiplied by our own heat capacities. For 19 oxide and nitride films the median was 0.8 too, but that range was 0.5 to 1.6, and it predicted the changes between one laboratory's films no better than assuming none. In–Zn and In–Ga–Zn oxides read 0.45 to 0.75, and no oxide of Hf or Zr could be checked. Other temperatures are nearly unchecked, and the cold values can be much lower still, as Si₃N₄'s was at 100 K.", "at_300_k_w_per_m_k": 1.01, "along_x_y_and_z_at_300_k_w_per_m_k": [1.04, 1.22, 0.773], "by_temperature_w_per_m_k": {"100 K": 0.476, "150 K": 0.68, "200 K": 0.824, "250 K": 0.93, "300 K": 1.01, "400 K": 1.12, "500 K": 1.19, "600 K": 1.24}}, "dielectric_response": {"method": "Perturbation theory in r²SCAN+rVV10 by our DFT code, on a shifted 2×2×2 mesh, with the ions' part from the harmonic modes at Γ. One soft mode can dominate that part in a cell.", "known_error": "These weren't themselves checked against measurements. In 356 oxide cells both constants were a median 2% above those of a method in VASP, whose static constant erred by about 25% against measured oxides. That one was 1.6 to 1.8 times too high for five of nine films with much La or Zr, and only 0.4 to 0.6 of the four highest measured constants, those of Nb₂O₅, SrTa₂O₆, LaLuO₃ and a bismuth borate.", "electronic_dielectric_constant": 2.43, "static_dielectric_constant": 4.72, "mean_born_charges_e": {"Mg": 2.14, "N": -1.95, "O": -1.68, "Si": 3.15}}, "run_times": ["r²SCAN+rVV10 relaxation, perturbation theory with a field and Allen–Feldman sums in our DFT code (98 atoms): 465 s on 16 vCPUs (AMD EPYC)."]}